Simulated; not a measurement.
{"formula": "CuGaS2", "space_group": "I-42d", "property": "the optical frequencies, with the atoms that move in each", "method": {"name": "lattice dynamics at Γ, starting from the crystal as relaxed in BLYP", "program": "our DFT code", "run_in": "BLYP", "as_run": ["Our DFT code calculated the vibrations at Γ by perturbation theory in BLYP, for the relaxed crystal."], "in_general": "The harmonic frequencies at the zone centre of the primitive cell are calculated in the ground state's own method and magnetic order, for a metal or an insulator. They leave out the longitudinal shift, anharmonicity and the rest of the zone, so they can't show that a crystal is stable. Against 15 or more crystals' measurements, r²SCAN's and HSE06's highest frequency was typically 2 or 3% off, more if soft. Our DFT code gives the force constants, or VASP the forces on displaced atoms, from which our own scripts take them. The scripts impose the crystal's symmetry and the acoustic sum rule, and find the modes."}, "notes": ["Our DFT code calculated the vibrations at Γ by perturbation theory in BLYP, for the relaxed crystal."], "values": {"lowest_optical_vibration_at_Γ_in_cm⁻¹": 78, "highest_vibration_at_Γ_without_the_longitudinal_shift_in_cm⁻¹": 315}, "structure": {"cell": {"a": 5.484, "c": 10.842}, "sites": [["Cu", "4a", 0, 0, 0], ["Ga", "4b", 0, 0, 0.5], ["S", "8d", 0.2506, 0.25, 0.125]], "relaxed_in": "BLYP", "starting_structure": "a measured one from the Crystallography Open Database"}, "notes_on_the_results": {"notes": ["Optical vibrations at Γ in cm⁻¹, each with the element that has the largest share of its kinetic energy: 78 (×2, 83% Cu), 89 (56% Cu), 94 (84% Cu), 110 (×2, 48% Ga), 148 (×2, 52% Ga), 182 (71% Ga), 218 (74% S), 230 (×2, 82% S), 262 (100% S), 268 (100% S), 286 (×2, 65% S), 302 (100% S), 305 (×2, 84% S), 309 (82% S), 315 (85% S). In a polar crystal these are the transverse frequencies.", "Each element's frequency in cm⁻¹, if one of its atoms moved in every primitive cell, all in step, with the other atoms held, as a root mean square over sites and directions: Cu 108, Ga 180 and S 258. The root mean square of all the frequencies at Γ, with the three acoustic ones as zero, is 210 cm⁻¹."]}, "run_times": {"this_calculation": ["Our DFT code, BLYP DFPT Γ-point phonons with their ground state (8 atoms, 245 k-points): 55 s on 16 vCPUs (AMD EPYC)."]}}